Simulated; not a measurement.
{"formula": "Sc2AsS", "space_group": "R-3m", "property": "surface energy and work function", "of": {"face": "(0 0 0 1)", "termination": "half a plane of S, with Sc at 1.53 Å beneath it as cut"}, "method": {"name": "r²SCAN on a slab", "program": "dft", "known_error": "In our r²SCAN tests, work functions were 0.2 eV too low on average and up to 0.7 (37 faces of 16 crystals), and five elements' mean surface energies within 21% of measurement; compounds' are untested."}, "notes": ["The surface stress is rough: in our test on one face of a metal, it went from 0.8 to 1.9 N/m with the mesh and the thickness.", "The cut leaves half of one plane on each side, and a face that ends in a whole plane can have very different values.", "The cut breaks 24.2 Sc–S (2.67 Å) bonds per nm², for the two new faces together.", "The slab is bare and stoichiometric. A learned potential (PET-OMat) chose its cut and starting positions, from which r²SCAN relaxed it. A reconstruction may have been missed, and no other thickness was tried."], "structure": {"cell": {"a": 3.784, "c": 18.509}, "sites": [["Sc", "6c", 0, 0, 0.2496], ["As", "3a", 0, 0, 0], ["S", "3b", 0, 0, 0.5]], "relaxed_in": "r²SCAN", "starting_structure": "a calculated one from the Alexandria database", "slab": {"atoms": 24, "thickness_A": 18.5, "surface_cell": {"a": 3.78, "b": 6.55, "gamma": 90.0}}}, "values": {"surface_energy_J_per_m2": 1.31, "work_function_eV": 4.41, "tensile_surface_stress_averaged_over_directions_N_per_m": -0.3, "outer_atoms_move_out_from_slab_middle_A": {"S": -0.12}}, "ground_state": {"method": "r²SCAN", "program": "dft", "energy_above_hull_meV_per_atom": 6, "magnetic_order": "none"}, "run_times": {"this_property": ["The learned potential PET-OMat, first guess at the structure, which DFT may not use (4 atoms): 7 s on 4 vCPUs (Intel Xeon).", "The learned potential PET-OMat, screening and relaxations of candidate slabs, 3 runs (at most 112 atoms): from 16 s (1 face) to 72 s (13 faces) on 16 vCPUs, summing to 1.8 min.", "r²SCAN relaxation in a fixed cell (24 atoms, 50 k-points, cell with vacuum, 4 steps): 33 s on 16 vCPUs (AMD EPYC).", "r²SCAN single point (24 atoms, 120 k-points, cell with vacuum): 40 s on 16 vCPUs (Intel Xeon).", "r²SCAN single point (4 atoms, 3,000 k-points): 33 s on 4 vCPUs (AMD EPYC 9R45).", "r²SCAN relaxation in a fixed cell, 3 runs (cell with vacuum): from 37 s (24 atoms, 60 k-points, 5 steps) to 1.9 min (40 atoms, 30 k-points, 5 steps) on 16 vCPUs (Intel Xeon), summing to 3.9 min.", "r²SCAN single point, 5 runs: from 26 s (8 atoms, 1,485 k-points) to 81 s (20 atoms, 135 k-points, cell with vacuum) on 16 vCPUs (Intel Xeon), summing to 4.1 min.", "r²SCAN single point (4 atoms, 2,835 k-points): 58 s on 4 vCPUs (Intel Xeon).", "Together these used 3.0 vCPU-hours.", "These runs were for 4 cuts of its faces together."]}}